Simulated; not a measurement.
{"formula": "HoWB4", "space_group": "Pbam", "property": "dielectric response", "method": {"name": "r²SCAN perturbation theory, at 0 K", "program": "our DFT code", "known_error": "In our tests against measurements, in r²SCAN, electronic permittivities over 5, in transition metals' compounds, were typically 16% too high (12 crystals), and static ones from 20 to 40 were 16% off (20, mostly measured at room temperature), but no tested crystal had 4f in the core without being an oxide."}, "notes": ["The indices and the reflectance, at normal incidence, hold well below the gap and above the vibrations, and the polarisability is by Clausius and Mossotti's relation. A single permittivity is a mean over directions, and the single index and the reflectance follow from the mean electronic permittivity. The principal indices are listed lowest first, and the birefringence is their spread.", "Tensors have x along a and y in the plane of a and b, and a Born tensor is that of the atom at its site's listed position, with a row for each direction of the field. An element's sites are numbered in the structure's order.", "The listed frequencies are harmonic, at Γ and transverse, with each degenerate set given once. Stability away from Γ wasn't calculated.", "The values leave out spin–orbit coupling.", "The remaining notes are on the crystal's structure and ground state.", "Ho is calculated as trivalent, with its 4f electrons held in the core, so their moment and levels are left out. Its PAW file is pslibrary's, regenerated with an added f projector that was set by agreement with VASP.", "In an intermetallic compound, boride, carbide or silicide of a transition metal, the gap in r²SCAN can be too wide as well as too narrow.", "The ground state's values with spin–orbit coupling are our DFT code's without it, plus the changes that VASP finds in r²SCAN, since our DFT code can't add it with our PAW files that hold 4f electrons in the core."], "caution": "Some of these results are doubtful; see the notes after them.", "structure": {"cell": {"a": 6.009, "b": 11.61, "c": 3.608}, "sites": [["Ho", "4g", 0.1275, 0.1493, 0], ["W", "4g", 0.1303, 0.4159, 0], ["B", "4h", 0.0236, 0.6935, 0.5], ["B", "4h", 0.114, 0.5475, 0.5], ["B", "4h", 0.1335, 0.9681, 0.5], ["B", "4h", 0.213, 0.8136, 0.5]], "relaxed_in": "r²SCAN", "starting_structure": "a calculated one from the Materials Project"}, "values": {"static_permittivity": 35.5, "electronic_permittivity": 29.5, "ionic_permittivity": 5.91, "refractive_index": 5.44, "principal_refractive_indices": [5.208, 5.362, 5.723], "birefringence": 0.516, "reflectance_below_the_gap": 0.475, "electronic_polarisability_Å3_per_formula_unit": 13.6, "static_permittivity_tensor": [[40.4, 0, 0], [0, 32.6, 0], [0, 0, 33.3]], "electronic_permittivity_tensor": [[32.8, 0, 0], [0, 27.1, 0], [0, 0, 28.8]], "born_charges_e": [{"site": "Ho", "mean": 3.98, "tensor": [[4.95, -0.52, 0], [0.39, 3.79, 0], [0, 0, 3.2]]}, {"site": "W", "mean": -3.62, "tensor": [[-4.28, -1.48, 0], [-1.29, -3.69, 0], [0, 0, -2.89]]}, {"site": "B1", "mean": 0.09, "tensor": [[0.01, 0.74, 0], [-0.15, -0.29, 0], [0, 0, 0.55]]}, {"site": "B2", "mean": -0.16, "tensor": [[-0.71, 0.14, 0], [0.77, -0.35, 0], [0, 0, 0.58]]}, {"site": "B3", "mean": 0.08, "tensor": [[0.2, -0.13, 0], [-0.57, -0.07, 0], [0, 0, 0.1]]}, {"site": "B4", "mean": -0.37, "tensor": [[-0.16, -0.2, 0], [-0.56, 0.61, 0], [0, 0, -1.55]]}], "infrared_active_frequencies_cm-1": [98, 133, 149, 153, 156, 175, 181, 365, 376, 421, 434, 445, 484, 485, 546, 561, 573, 604, 624, 624, 640, 698, 712, 783, 793, 848, 852], "permittivity_that_each_adds": [0.05, 0.48, 0.23, 1.29, 1.11, 1.76, 0.5, 0.0, 0.0, 0.01, 0.02, 0.13, 0.02, 0.01, 0.02, 0.18, 0.01, 0.0, 0.02, 0.01, 0.01, 0.01, 0.0, 0.02, 0.01, 0.0, 0.0], "other_optical_frequencies_cm-1": [102, 116, 116, 134, 135, 145, 146, 154, 185, 186, 187, 190, 254, 255, 377, 421, 460, 466, 485, 521, 534, 539, 543, 556, 571, 585, 590, 607, 622, 624, 625, 626, 650, 707, 785, 797, 813, 817, 841, 860, 885, 892], "highest_polar_longitudinal_frequency_cm-1": 853}, "ground_state": {"method": "r²SCAN", "program": "our DFT code", "energy_above_hull_meV_per_atom": 0, "magnetic_order_without_4f_moments": "none"}, "notes_on_the_results": {"notes": ["The k-mesh may be coarse for the vibrations. It wasn't refined further, since a small error in their forces would change the static permittivity by under 4%.", "The least direct gap is only 0.43 eV in r²SCAN, whose gaps are usually too narrow, so the electronic permittivity and the figures that grow with it may be too large. In our tests r²SCAN's ε∞ was 7% above measurement in GaAs, but 29% in Cu₂O, whose band edge has d states.", "Of the 5.91 that the ions add to the mean permittivity, 1.76 comes from the vibration at 175 cm⁻¹ (kinetic energy 52% Ho and 47% W), 1.29 from that at 153 cm⁻¹ (56% Ho and 43% W) and 1.11 from that at 156 cm⁻¹ (51% Ho and 48% W). The lowest vibration that adds 0.1 or more is at 133 cm⁻¹ (92% Ho), and adds 0.48. The polar vibrations' mean frequency, weighted by what each adds and taken over inverse squares, is 166 cm⁻¹.", "The lowest optical vibration's kinetic energy is 53% Ho and 43% W, and the highest one's 100% B.", "With so narrow a gap the electronic permittivity can be far off.", "The structure's symmetry forbids piezoelectricity."]}, "run_times": {"this_property": ["Our DFT code, r²SCAN DFPT Γ-point phonons, permittivity and Born charges with their ground state (24 atoms, 162 k-points, 400-point k-mesh for the field's response in a reduced basis): 37 min on 16 vCPUs (Intel Xeon).", "Our DFT code, r²SCAN DFPT permittivity and Born charges with their ground state (24 atoms, 616 k-points, 9,504-point k-mesh for the field's response in a reduced basis): 29 min on 32 vCPUs (Intel Xeon).", "Together these used 25 vCPU-hours."]}}